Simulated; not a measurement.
{"formula": "Ti2VRh", "space_group": "P4/mmm", "property": "relaxed structure and formation energy", "method": {"name": "r²SCAN", "program": "dft", "known_error": "On magnetic metals in our tests, it missed measured formation enthalpies by 0.08 eV per atom and volumes by 2% on average. Its competing phases and elements may have used any of our builds. Put on one zero, their energies agreed within 0.13 meV per atom in nine of ten, but about one magnetic run in fifty ended in another state."}, "notes": ["A learned potential took the relaxation's first steps, and DFT finished it. No distortion of lower symmetry was looked for, except any that an order of spins or orbitals brings, so the crystal may be unstable against one.", "The hull is built from a list of measured and predicted phases of these elements, in the same method. Most of those were relaxed by a learned potential and then loosely by DFT, which in a few left the potential's cell as it was.", "In our tests the cohesive energies of 22 transition metals missed by 0.4 eV per atom on average, and a compound carries its elements' errors in proportion.", "The states at the Fermi level are averaged over about 0.1 eV.", "The formation energy is relative to ω-Ti (lower in r²SCAN than its usual form), bcc V and fcc Rh.", "r²SCAN can give a metal moments that are too large, or that the real one lacks, and can choose the wrong order."], "structure": {"cell": {"a": 3.076, "c": 6.338}, "sites": [["Ti", "2g", 0, 0, 0.2531], ["V", "1c", 0.5, 0.5, 0], ["Rh", "1d", 0.5, 0.5, 0.5]], "relaxed_in": "r²SCAN", "before_relaxation": {"source": "a calculated one from the Alexandria database", "space_group": "P4/mmm", "cell": {"a": 3.063, "c": 6.361}, "sites": [["Ti", "2g", 0, 0, 0.2477], ["V", "1c", 0.5, 0.5, 0], ["Rh", "1d", 0.5, 0.5, 0.5]]}}, "values": {"formation_energy_eV_per_atom": -0.501, "energy_above_hull_meV_per_atom": 6, "cohesive_energy_eV_per_atom": 5.37, "band_gap_eV": 0.0, "states_at_fermi_level_per_eV_per_atom": 0.78, "unenhanced_sommerfeld_coefficient_mJ_per_K2_per_mol_of_atoms": 1.85, "density_g_per_cm3": 6.91, "volume_Å3_per_atom": 14.99, "magnetic_order": "antiferromagnetic", "kind_of_order_is_decided_in_this_method": true, "net_moment_μB_per_formula_unit": 0.0, "dimensions_of_bonding": 3, "is_polar": false, "nearest_neighbours_Å": {"Ti–Rh": 2.68, "Ti–V": 2.7}, "neighbours": {"Ti": "4 Rh at 2.68 Å, 4 V at 2.70 Å and 6 Ti (4 at 3.08, 1 at 3.13 and 1 at 3.21 Å)", "V": "8 Ti at 2.70 Å, 4 V at 3.08 Å and 2 Rh at 3.17 Å", "Rh": "8 Ti at 2.68 Å, 4 Rh at 3.08 Å and 2 V at 3.17 Å"}, "lowest_mixture_of_other_formulas": [{"formula": "Ti2V2Rh", "space_group": "I4/mmm", "share_of_atoms": 0.625, "formation_energy_eV_per_atom": -0.41, "structure_is_from": "Alexandria"}, {"formula": "Ti2Rh", "space_group": "I4/mmm", "share_of_atoms": 0.375, "formation_energy_eV_per_atom": -0.667, "structure_is_from": "the Materials Project"}], "energy_above_that_mixture_meV_per_atom": 6}, "notes_on_the_results": {"notes": ["Another structure of this formula, one built by analogy with a form of Ti₂VIr, in space group Fm-3m, lies 15 meV per atom above the crystal."]}, "run_times": {"relaxation_and_ground_state": ["The learned potential PET-OMat, first guess at the structure, which DFT may not use (4 atoms): 11 s on 4 vCPUs (AMD EPYC).", "r²SCAN single point, 16 runs: from 6 s (4 atoms, 144 k-points, spin-polarised) to 32 s (16 atoms, 200 k-points, spin-polarised, light settings) on 4 vCPUs (AMD EPYC), summing to 3.9 min.", "r²SCAN single point, 3 runs (16 atoms, spin-polarised, light settings): from 16 s (192 k-points) to 22 s (288 k-points) on 16 vCPUs, summing to 60 s.", "r²SCAN relaxation, 3 runs (4 atoms, 576 k-points, spin-polarised): from 17 s (6 steps) to 19 s (5 steps) on 4 vCPUs (AMD EPYC), summing to 54 s.", "r²SCAN relaxation, 5 runs (spin-polarised): from 11 s (8 atoms, 288 k-points, 6 steps) to 22 s (4 atoms, 3,388 k-points, 5 steps) on 16 vCPUs (AMD EPYC), summing to 83 s.", "r²SCAN single point with band energies (8 atoms, 720 k-points, bands at 186 k-points, spin-polarised): 14 s on 16 vCPUs (AMD EPYC).", "Together these used 62 vCPU-minutes."]}}